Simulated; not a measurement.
{"title": "SiH₃* → SiH* + H₂(g), at two bonded surface atoms (Si–SiH₃ and Si–H) on otherwise H-covered Si(110)", "sort": "elimination from an adsorbed fragment", "process": "epitaxy on Si from the vapour, or its doping, pretreatment or contamination", "equation": "SiH₃* → SiH* + H₂(g)", "surface": "H-covered Si(110): unreconstructed. Each dangling bond bears H, except at the reacting site. The site is two bonded surface atoms (Si and Si), of which the first bears SiH₃ and the second H. In the equation, * marks a group on the surface.", "series": [{"series": "elimination from an adsorbed fragment, as the reaction changes (crystal: Si; face: (110); cover of the other sites: H; site: two bonded surface atoms)", "what_changes": "the reaction", "here": "SiH₃* → SiH* + H₂(g), at two bonded surface atoms (Si–SiH₃ and Si–H)"}, {"series": "elimination from an adsorbed fragment, as the face changes (reaction: SiH₃* → SiH* + H₂(g); crystal: Si; cover of the other sites: H)", "what_changes": "the face", "here": "(110), at two bonded surface atoms (Si–SiH₃ and Si–H)"}, {"series": "elimination from an adsorbed fragment, as the crystal changes (reaction: SiH₃* → SiH* + H₂(g); face: (110); cover of the other sites: H; site: two bonded surface atoms)", "what_changes": "the crystal", "here": "Si, at two bonded surface atoms (Si–SiH₃ and Si–H)"}, {"series": "elimination from an adsorbed fragment, as the site's atoms change (reaction: SiH₃* → SiH* + H₂(g); crystal: Si; face: (110); cover of the other sites: H; site: two bonded surface atoms)", "what_changes": "the site's atoms", "here": "at two bonded surface atoms (Si–SiH₃ and Si–H)"}], "method": {"slab": "The slab has 5 atomic layers, and was built at the bulk's r²SCAN+rVV10 lattice constants. Its lowest layer is held, as is the underside's ending of H. The top's reconstruction and cover were chosen, and weren't tested against others. For this record DFT relaxed all but the 24 held atoms of the slab's 87 (Si₆₁H₂₆), in a periodic cell of 11.53 by 10.87 Å at 90° (1.25 nm²) that is 25 Å high.", "dft": "Plane-wave PAW DFT in our DFT code, with a cutoff of 510 eV (around which the plane waves fade out), a 2×2 mesh of k-points shifted from Γ by 0.5 and 0.5 of a step, Gaussian smearing of 0.02 eV and a dipole correction. Each gas is one molecule in a box, at the same cutoff. Structures were converged on r²SCAN+rVV10's own forces, to 0.03 eV/Å unless a doubt says otherwise, by our optimiser, in which a learned potential only chooses the next point. Each energy is then a single point with a search for lower electronic states, magnetic ones included. The values in HSE06-D3(BJ), rev-vdW-DF2, RPBE and ωB97M-V are such single points on r²SCAN+rVV10's structures, and not those methods' own minima or saddles. RPBE has no dispersion term, so can put a state that dispersion binds, as it does a large adsorbed molecule, far too high.", "search": "Paths were searched with the potential PET-MAD (PET-MAD-S 1.6, learned from r²SCAN without spin), with D3(BJ) added. From 3 choices of reacting atoms it relaxed 112 poses with the bonds half made, tried to climb from 16 of them to saddles, and drove the bonds from 10 other starts, and found 20 paths, repeats included. 2 of the lowest paths were then tried in DFT. The record gives one that runs downhill from the gas if there is one, and otherwise the lowest, preferring those without side reactions. Each saddle has a negative curvature in DFT, and was followed down on both sides. A lower path, or another reaction altogether, may exist.", "clusters": "A value “on a cluster” is the slab's in ωB97M-V, plus the named method's less ωB97M-V's on H10Si3, which is cut from each structure around the reacting atoms, with H on its 6 cut bonds. A gas is its own cluster. Those runs are our DFT code's, all-electron and scalar-relativistic, with the functionals in x2c-TZVPPall with added diffuse functions, and with no counterpoise correction. CCSD(T) is on restricted Hartree–Fock orbitals, with a frozen core and frozen natural orbitals, in x2c-TZVPPall, and MP2 adds the step to x2c-QZVPPall with diffuse functions, without extrapolating. Whatever the cluster leaves out, such as most of a molecule's binding by dispersion, stays the hybrid's. As a test of the cut, the change from r²SCAN+rVV10 to ωB97M-V in the reaction energy differs by 0.08 eV between cluster and slab, or 4% of that value.", "zero_point_terms": "They are harmonic, from the vibrations of 5 atoms at and around the reacting bonds, with all the others held. Each is for r²SCAN+rVV10's own states, and needn't suit a method whose value is between others.", "warnings": "The optimiser's points go through the program's interface for dynamics, which can warn of a trajectory's energy whenever the search jumps to an unrelated structure. A real change of electronic state at a given structure shows against its single point, and is then listed as a doubt."}, "known_errors": ["This sort of step hasn't been checked against measurements. Where 17 of our saddles' energies from the gas were set against experiments, mostly for small molecules on silicon and metals, r²SCAN+rVV10 was off by 0.38 eV on average (70% of their mean size), and too low in 16. On the same structures the error was 0.30 eV (55%) in rev-vdW-DF2, 0.28 eV (51%) in RPBE.", "In 94 random steps of this kind, a second search with two to four times the tries found a path more than 0.1 eV lower, or one with no barrier, in 6, where barriers averaged 1.0 eV. Six slower ones hadn't ended, and neither search can find a mechanism that wasn't among its routes.", "On our structures, mostly of non-metals, VASP's single points repeated 133 of r²SCAN+rVV10's barriers to 0.008 eV on average (1% of their mean size), and 159 reaction energies to 0.012 eV (1%). A finer k-mesh moved such values by under 0.01 eV on average (under 1%), and by 0.17 eV at most.", "Energies are electronic ones, extrapolated to no smearing, with no zero-point, thermal or entropy terms and no spin–orbit coupling. They hold for this slab and coverage, and the slab's size wasn't varied for this case."], "doubts": ["Some of these results are doubtful; see the notes after them."], "reacting_bonds": {"site_and_mechanism": "the group's H leaves with one of its own H atoms", "bonds_to_form": ["H85–H86"], "bonds_to_break": ["Si84–H85", "Si84–H86"]}, "outcome": "One saddle was found on the path. The path's largest rise is from the surface before the step to the products apart.", "values": [{"quantity": "barrier, for a part of the step", "definition": "The energy of the saddle less that of the surface before the step.", "eV": {"r²SCAN+rVV10": 2.08, "CCSD(T) on a cluster": 2.26, "HSE06-D3(BJ)": 2.11, "rev-vdW-DF2": 1.97, "RPBE": 2.0, "ωB97M-V": 2.19}, "agreement": "The slab's 4 methods with dispersion span 0.22 eV, or 11% of r²SCAN+rVV10's value.", "zero_point_term_to_add_eV": {"r²SCAN+rVV10": -0.11}}, {"quantity": "largest rise", "definition": "Each method's own largest rise from one state to a later one, between the reactants and the products, among the states that it calculated. In r²SCAN+rVV10 it's from the surface before the step to the products apart.", "eV": {"r²SCAN+rVV10": 2.18, "CCSD(T) on a cluster": 2.29, "HSE06-D3(BJ)": 2.15, "rev-vdW-DF2": 1.97, "RPBE": 2.0, "ωB97M-V": 2.25}, "agreement": "The slab's 4 methods with dispersion span 0.28 eV, or 13% of r²SCAN+rVV10's value.", "zero_point_term_to_add_eV": {"r²SCAN+rVV10": -0.18}}, {"quantity": "reaction energy", "definition": "The energy of the products apart less that of the surface before the step. It's negative where the step releases energy. The surface after was relaxed from this path's end, and may not be in its lowest form.", "eV": {"r²SCAN+rVV10": 2.18, "CCSD(T) on a cluster": 2.29, "HSE06-D3(BJ)": 2.15, "rev-vdW-DF2": 1.9, "RPBE": 1.84, "ωB97M-V": 2.25}, "agreement": "The slab's 4 methods with dispersion agree on the sign, and span 0.35 eV, or 16% of r²SCAN+rVV10's value. RPBE, without dispersion, has the same sign as r²SCAN+rVV10.", "zero_point_term_to_add_eV": {"r²SCAN+rVV10": -0.18}}, {"quantity": "reaction energy to the lowest product found", "definition": "The same equation's energy, to the lowest product of a separate search over sites and conformers, which a learned potential proposed and DFT relaxed. No path to that product was calculated. This case's series take this value. Its route or site, before it relaxed: the group's H leaves with one of its own H atoms. In it Si84 is bonded to H87, H79 and Si5.", "eV": {"r²SCAN+rVV10": 2.12, "HSE06-D3(BJ)": 2.12, "rev-vdW-DF2": 1.86, "RPBE": 1.8, "ωB97M-V": 2.27}, "agreement": "The slab's 4 methods with dispersion agree on the sign, and span 0.41 eV, or 19% of r²SCAN+rVV10's value. RPBE, without dispersion, has the same sign as r²SCAN+rVV10."}, {"quantity": "reaction energy before anything leaves", "definition": "The energy of the path's end less that of the surface before the step.", "eV": {"r²SCAN+rVV10": 2.1, "CCSD(T) on a cluster": 2.18, "HSE06-D3(BJ)": 2.03, "rev-vdW-DF2": 1.83, "RPBE": 1.88, "ωB97M-V": 2.11}, "agreement": "The slab's 4 methods with dispersion agree on the sign, and span 0.28 eV, or 13% of r²SCAN+rVV10's value. RPBE, without dispersion, has the same sign as r²SCAN+rVV10.", "zero_point_term_to_add_eV": {"r²SCAN+rVV10": -0.11}}, {"quantity": "desorption energy of what leaves", "definition": "The energy of the products apart less that of the path's end. It includes the surface's relaxation afterwards, and no barrier to it was searched for.", "eV": {"r²SCAN+rVV10": 0.08, "CCSD(T) on a cluster": 0.11, "HSE06-D3(BJ)": 0.12, "rev-vdW-DF2": 0.07, "RPBE": -0.04, "ωB97M-V": 0.14}, "agreement": "The slab's 4 methods with dispersion agree on the sign, and span 0.07 eV. RPBE, without dispersion, has the opposite sign to r²SCAN+rVV10.", "zero_point_term_to_add_eV": {"r²SCAN+rVV10": -0.07}}], "notes": ["Where two minima follow each other on the path, the saddle between them wasn't located. They can differ in conformation or in bonding.", "No rate is given, since the barrier or the vibrations that were calculated don't support one."], "states": {"about": "All of these are r²SCAN+rVV10's, unless a key names another method. An atom's number is its place in the cell, and a bonded neighbour is any atom within about 1.3 times the sum of the covalent radii, which at a saddle can be a mere contact. Energies count from the surface before the step, with any arriving gas far away. An imaginary wavenumber is from DFT's curvature along a direction that the optimiser's model gave, so its size is a lower limit. Stiff vibrations are the harmonic ones above 1300 cm⁻¹, of the atoms around the reacting bonds alone. Bader's charges are left out where their basins were doubtful, and on a slab with covalent bonds between like atoms, where their signs can mislead. Löwdin's are on another scale, and are too positive by the electrons that their orbitals miss, as their mean shows. A slab's gap and edges are those of the whole thin slab at its k-points, surface states and underside included, so they aren't the material's own. Those points omit Γ, so they can overstate even the slab's gap, and serve only to compare states. Where a molecule has no bound empty level, its LUMO is a state of its box. The dipole is the whole cell's, and is positive where its positive end is on top.", "in_order": [{"state": "the surface before the step", "is": "a minimum", "energy_eV": 0.0, "lengths_Å": {"H85–H86": 2.41, "Si84–H85": 1.48, "Si84–H86": 1.49}, "stiff_vibrations_per_cm": [2196, 2202, 2243], "bonded_neighbours_Å": {"Si84": "H85 1.48, H86 1.49, H87 1.49, Si5 2.36", "H85": "Si84 1.48", "H86": "Si84 1.49"}, "loewdin_charges_e": {"Si84": 0.41, "H85": -0.07, "H86": -0.07, "mean of all atoms": 0.04}, "gap_eV": {"r²SCAN+rVV10": 2.05, "HSE06-D3(BJ)": 2.49}, "band_edges_from_the_vacuum_eV": {"r²SCAN+rVV10": {"highest_filled": -5.31, "lowest_empty": -3.26}, "HSE06-D3(BJ)": {"highest_filled": -5.55, "lowest_empty": -3.06}}, "dipole_e_Å": -0.01}, {"state": "the path's start", "is": "a minimum", "energy_eV": 0.0, "lengths_Å": {"H85–H86": 2.41, "Si84–H85": 1.49, "Si84–H86": 1.48}}, {"state": "the saddle", "is": "a saddle", "energy_eV": 2.08, "lengths_Å": {"H85–H86": 1.08, "Si84–H85": 1.65, "Si84–H86": 1.55}, "angles_deg": {"Si84–H85–H86": 66, "Si84–H86–H85": 75}, "imaginary_wavenumber_per_cm": 901, "stiff_vibrations_per_cm": [1719, 2016, 2145], "bonded_neighbours_Å": {"Si84": "H87 1.50, H86 1.55, H85 1.65, Si5 2.36", "H85": "Si84 1.65", "H86": "Si84 1.55"}, "loewdin_charges_e": {"Si84": 0.06, "H85": 0.11, "H86": 0.08, "mean of all atoms": 0.04}, "gap_eV": {"r²SCAN+rVV10": 2.02, "HSE06-D3(BJ)": 2.46}, "dipole_e_Å": 0.04}, {"state": "intermediate 1", "is": "a minimum", "energy_eV": 2.01, "lengths_Å": {"H85–H86": 0.84, "Si84–H85": 1.8, "Si84–H86": 1.71}}, {"state": "the path's end", "is": "a minimum", "energy_eV": 2.1, "lengths_Å": {"H85–H86": 0.75, "Si84–H85": 2.69, "Si84–H86": 2.53}, "stiff_vibrations_per_cm": [2036, 4270], "bonded_neighbours_Å": {"Si84": "H87 1.52, Si5 2.44", "H85": "H86 0.75", "H86": "H85 0.75"}, "loewdin_charges_e": {"Si84": 0.08, "H85": 0.05, "H86": 0.05, "mean of all atoms": 0.04}, "gap_eV": {"r²SCAN+rVV10": 1.74, "HSE06-D3(BJ)": 2.23}, "dipole_e_Å": -0.03}, {"state": "the surface after the step", "is": "a minimum", "stiff_vibrations_per_cm": [2027], "bonded_neighbours_Å": {"Si84": "H87 1.52, H78 1.84, Si5 2.44"}, "loewdin_charges_e": {"Si84": 0.08, "mean of all atoms": 0.04}, "gap_eV": {"r²SCAN+rVV10": 1.58, "HSE06-D3(BJ)": 2.09}, "band_edges_from_the_vacuum_eV": {"r²SCAN+rVV10": {"highest_filled": -5.33, "lowest_empty": -3.75}, "HSE06-D3(BJ)": {"highest_filled": -5.58, "lowest_empty": -3.49}}, "dipole_e_Å": -0.1, "other_bonds_since_the_reactants": "H78–Si84 formed"}, {"state": "the leaving gas", "is": "a molecule of H₂", "lengths_Å": {"H85–H86": 0.74}, "stiff_vibrations_per_cm": [4430], "bonded_neighbours_Å": {"H85": "H86 0.74", "H86": "H85 0.74"}, "loewdin_charges_e": {"H85": 0.04, "H86": 0.04, "mean of all atoms": 0.04}, "homo_lumo_gap_eV": {"r²SCAN+rVV10": 10.91, "HSE06-D3(BJ)": 11.48}}]}, "structures": {"about": "Positions in Å of the reacting groups and the atoms that hold them, with the vacuum along +z. The slab is periodic in its plane, so two bonded atoms may be printed a cell apart. The minima and saddles are r²SCAN+rVV10's.", "the path's start": "Si5 5.77 2.69 14.92; Si84 5.84 3.50 17.12; H85 5.67 2.28 17.96; H86 7.14 4.12 17.46; H87 4.75 4.45 17.46", "the saddle": "Si5 5.75 2.69 14.92; Si84 5.74 3.90 16.95; H85 5.97 2.33 17.39; H86 6.65 3.03 17.87; H87 4.41 3.67 17.60", "the path's end": "Si5 5.67 2.86 14.96; Si84 5.33 4.43 16.80; H85 5.87 2.11 18.05; H86 6.25 2.68 18.37; H87 4.02 3.75 17.16"}, "notes_on_the_results": {"doubts": ["Si84–H85 and Si84–H86 parted between intermediate 1 and the path's end, where no saddle was located, so the saddles given are those of other parts of the step."]}, "run_times": ["relaxations with the learned potential PET-MAD and D3(BJ) (87 atoms): 23 s on 8 vCPUs (AMD EPYC).", "search for the step's paths with the learned potential PET-MAD and D3(BJ) (87 atoms): 1,002 s on 16 vCPUs (AMD EPYC).", "r²SCAN+rVV10 relaxation in our DFT code, with the learned potential PET-MAD choosing the steps, 4 runs (85 to 87 atoms): 29 to 118 s each on 16 vCPUs (AMD EPYC, Intel Xeon).", "r²SCAN+rVV10 single point in our DFT code, with a search for lower electronic states, 9 runs (85 to 87 atoms): 45 to 175 s each on 16 vCPUs (AMD EPYC, AMD EPYC 9755).", "r²SCAN+rVV10 search for saddles and their ends in our DFT code, with the learned potential PET-MAD choosing the steps (87 atoms): 900 s on 16 vCPUs (AMD EPYC).", "search for the lowest product with the learned potential PET-MAD and D3(BJ) (87 atoms): 135 s on 16 vCPUs (AMD EPYC).", "r²SCAN+rVV10 relaxation of a molecule in our DFT code, with the learned potential PET-MAD choosing the steps (2 atoms): 12 s on 8 vCPUs (AMD EPYC).", "r²SCAN+rVV10 single point of a molecule in our DFT code, with a search for lower electronic states (2 atoms): 13 s on 8 vCPUs (AMD EPYC).", "rev-vdW-DF2 single point in our DFT code, with a search for lower electronic states, 2 runs (85 to 87 atoms): 33 to 88 s each on 16 vCPUs (AMD EPYC, AMD EPYC 9755).", "RPBE single point in our DFT code, with a search for lower electronic states, 2 runs (85 to 87 atoms): 26 to 56 s each on 16 vCPUs (AMD EPYC, AMD EPYC 9755).", "HSE06-D3(BJ) single point in our DFT code, with a search for lower electronic states (85 atoms): 20 s on one H100.", "ωB97M-V single point in our DFT code, with a search for lower electronic states (85 atoms): 45 s on one H100.", "rev-vdW-DF2 single point of a molecule in our DFT code, with a search for lower electronic states (2 atoms): 7 s on 8 vCPUs (AMD EPYC).", "RPBE single point of a molecule in our DFT code, with a search for lower electronic states (2 atoms): 5 s on 8 vCPUs (AMD EPYC).", "HSE06-D3(BJ) single point of a molecule in our DFT code, with a search for lower electronic states (2 atoms): 8 s on 8 vCPUs (AMD EPYC).", "ωB97M-V single point of a molecule in our DFT code, with a search for lower electronic states (2 atoms): 22 s on 8 vCPUs (AMD EPYC).", "HSE06-D3(BJ) single point in our DFT code, with a search for lower electronic states (87 atoms): 14 s on one H200.", "ωB97M-V single point in our DFT code, with a search for lower electronic states (87 atoms): 38 s on one H200.", "rev-vdW-DF2 single points on 3 structures in our DFT code, with a search for lower electronic states (87 atoms): 130 s on 16 vCPUs (AMD EPYC).", "RPBE single points on 3 structures in our DFT code, with a search for lower electronic states (87 atoms): 67 s on 16 vCPUs (AMD EPYC).", "HSE06-D3(BJ) single points on 3 structures in our DFT code, with a search for lower electronic states (87 atoms): 49 s on one H200.", "ωB97M-V single points on 3 structures in our DFT code, with a search for lower electronic states (87 atoms): 118 s on one H200.", "r²SCAN+rVV10 force constants by finite differences in our DFT code, 4 runs (85 to 87 atoms): 96 to 212 s each on 16 vCPUs (AMD EPYC).", "r²SCAN+rVV10 force constants by finite differences in our DFT code (2 atoms): 18 s on 8 vCPUs (AMD EPYC).", "single points of a molecule or a capped cluster in HSE06-D3(BJ), ωB97M-V, r²SCAN+rVV10, in a triple-zeta basis, in our DFT code, 5 runs (2 to 13 atoms): 4 to 7 s each on 8 vCPUs (AMD EPYC, Intel Xeon).", "CCSD(T) of a molecule or a capped cluster in a triple-zeta basis, with MP2 in a quadruple-zeta one, in our DFT code, 5 runs (2 to 13 atoms): 4 to 35 s each on 8 vCPUs (AMD EPYC, Intel Xeon)."]}